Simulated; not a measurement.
{"formula": "V5Cr4Co", "space_group": "P4/mmm", "property": "Bader charges", "method": {"name": "r²SCAN, with Bader's analysis of the density", "program": "our DFT code", "known_error": "In our tests on over 100 crystals, our DFT code's and VASP's mean charges of an element differed by 0.01 e in the median, and by about 0.3 e at most, in perchlorates, where our DFT code's match a calculation with all the electrons."}, "notes": ["Sites are numbered by element in the order of the structure's list, and are given only where an element's atoms differ by 0.05 e or more.", "A Bader charge is not an oxidation state: in a salt it's usually smaller, and in an alloy it also counts how the atoms share the space.", "Our own script averages the atoms' charges, and gives any maximum of the density on a bond between two like atoms of a non-metal or metalloid to those atoms.", "Electrons between the atoms, as in an electride, count as an atom's unless the density has a maximum there.", "The remaining notes are on the crystal's structure and ground state.", "r²SCAN puts the magnetic metals Cr, Fe and Co too low in energy beside many of their compounds, so one that has been made can seem unstable, most of all where that element is among its competing phases.", "r²SCAN can give a metal moments that are too large, or that the real one lacks, and can choose the wrong order."], "values": {"mean_charges_e": {"V": 0.55, "Cr": -0.44, "Co": -1.0}, "charges_of_unlike_sites_e": {"V1": 0.45, "V2": 0.48, "V3": 0.67}, "mean_basin_volumes_Å3": {"V": 11.1, "Cr": 13.7, "Co": 14.5}}, "structure": {"cell": {"a": 2.928, "c": 14.56}, "sites": [["V", "1a", 0, 0, 0], ["V", "2g", 0, 0, 0.203], ["V", "2g", 0, 0, 0.401], ["Cr", "2h", 0.5, 0.5, 0.1013], ["Cr", "2h", 0.5, 0.5, 0.3037], ["Co", "1d", 0.5, 0.5, 0.5]], "relaxed_in": "r²SCAN", "starting_structure": "a calculated one from the Alexandria database"}, "ground_state": {"method": "r²SCAN", "program": "our DFT code", "energy_above_hull_meV_per_atom": 47, "magnetic_order": "ferrimagnetic"}, "run_times": {"this_property": ["Our DFT code, r²SCAN single point with Bader charges (10 atoms, 864 k-points, spin-polarised): 50 s on 16 vCPUs (AMD EPYC)."]}}